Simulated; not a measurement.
{"formula": "YWB4", "space_group": "Pbam", "property": "elastic stiffness", "method": {"name": "r²SCAN, from the stresses under strains of about 1% with the atoms relaxed, at 0 K", "program": "dft", "known_error": "In our tests of r²SCAN on semiconductors and insulators without moments, the bulk modulus was typically 6% from the measured one (167 crystals), and the shear modulus 4%, mostly too high (57)."}, "notes": ["The constants are the independent ones, in Voigt's notation, with x along a and y in the plane of a and b.", "The first three moduli are a polycrystal's, as Hill's means of Reuss's and Voigt's bounds, and they give the sound speeds and the Debye temperature. The hydrostatic bulk modulus is a single crystal's, in the limit of zero pressure. The minimum conductivity is Cahill's estimate of what vibrations alone would carry in the same solid fully disordered, at high temperature, and isn't the crystal's.", "An elastically stable crystal can still have unstable vibrations.", "The values leave out spin–orbit coupling.", "The remaining notes are on the crystal's structure and ground state.", "In an intermetallic compound, boride, carbide or silicide of a transition metal, the gap in r²SCAN can be too wide as well as too narrow."], "structure": {"cell": {"a": 6.03, "b": 11.653, "c": 3.62}, "sites": [["Y", "4g", 0.1272, 0.1494, 0], ["W", "4g", 0.1297, 0.4161, 0], ["B", "4h", 0.024, 0.693, 0.5], ["B", "4h", 0.1136, 0.5472, 0.5], ["B", "4h", 0.1341, 0.9681, 0.5], ["B", "4h", 0.214, 0.8139, 0.5]], "relaxed_in": "r²SCAN", "starting_structure": "a calculated one from the Materials Project"}, "values": {"bulk_modulus_GPa": 229, "shear_modulus_GPa": 206, "young_modulus_GPa": 475, "poisson_ratio": 0.15, "elastically_stable": true, "elastic_constants_GPa": {"C11": 507, "C12": 88.3, "C13": 102, "C22": 503, "C23": 111, "C33": 448, "C44": 215, "C55": 212, "C66": 220}, "density_g_per_cm3": 8.25, "hydrostatic_bulk_modulus_GPa": 229, "bulk_modulus_bounds_GPa": [229, 229], "shear_modulus_bounds_GPa": [205, 207], "universal_anisotropy_index": 0.03, "bulk_over_shear_modulus": 1.11, "young_moduli_along_x_y_z_GPa": [476, 467, 410], "linear_compressibilities_along_x_y_z_per_TPa": [1.42, 1.39, 1.57], "longitudinal_sound_speed_km_per_s": 7.81, "transverse_sound_speed_km_per_s": 5.0, "mean_sound_speed_km_per_s": 5.49, "debye_temperature_K": 744, "minimum_lattice_thermal_conductivity_W_per_m_K": 2.1}, "ground_state": {"method": "r²SCAN", "program": "dft", "energy_above_hull_meV_per_atom": 0, "magnetic_order": "none"}, "run_times": {"this_property": ["r²SCAN relaxation in a fixed cell for the elastic constants, 6 runs (24 atoms, 800 k-points, 5 steps): 95 s to 2.3 min each on 16 vCPUs (AMD EPYC), summing to 12 min."]}}